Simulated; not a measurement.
{"formula": "UHCl2", "space_group": "P6_3/mmc", "property": "refractive index and optical absorption", "method": {"name": "r²SCAN+rVV10 by independent particles, moved to HSE06's gap, without excitons, local fields, phonons or spin–orbit coupling", "program": "dft", "known_error": "We have no test on magnets, and in our tests on 54 other crystals with direct gaps over 1.2 eV, it missed the refractive index measured below the gap by 3% on average."}, "notes": ["Spin–orbit coupling, which is left out, splits a partly filled f shell, and may change the gap and this spectrum markedly.", "The onsets share the error of HSE06's gap. We have no test on such magnets, and in our tests on four magnetic dioxides of actinides HSE06 missed the measured gap by 0.3 eV on average.", "The remaining notes are on the crystal's structure and ground state.", "A partly filled 5f shell has several states in r²SCAN, and a calculation can end in one that is up to 0.1 eV per atom above the lowest, with another gap and another ranking of the magnetic orders.", "The ground state's moments on uranium are the spins alone, without the orbital moments that spin–orbit coupling brings. The real moments on uranium, and their order, may be quite different, or they may vanish.", "r²SCAN puts the filled 5f levels of uranium too high and the empty ones too low, so the real gap may be much wider than r²SCAN's, as it was by 1.5 to 2 eV in our tests of three dioxides.", "With spin–orbit coupling a gap in r²SCAN+rVV10 is usually too narrow, so it needn't be nearer the real one than the gap without.", "r²SCAN+rVV10 can choose the wrong magnetic order, or give one to a crystal that really has none."], "caution": "Some of these results are doubtful; see the notes after them.", "values": {"refractive_index_at_long_wavelengths": 2.05, "electronic_permittivity": 4.19, "refractive_index_at_589_nm": 2.15, "refractive_index_at_589_nm_by_polarisation": {"across c": 2.25, "along c": 1.95}, "birefringence_at_long_wavelengths": 0.217, "birefringence_at_589_nm": 0.299, "abbe_number": null, "onset_of_direct_absorption_at_1_per_μm_eV": 2.71, "onset_above_band_gap_eV": 0.16, "onset_of_direct_absorption_at_10_per_μm_eV": 2.93, "direct_absorption_at_589_nm_per_μm": 0, "efficiency_of_an_ideal_solar_cell_0.5_μm_thick_by_direct_absorption_percent": 7.9}, "structure": {"cell": {"a": 3.915, "c": 12.89}, "sites": [["U", "2b", 0, 0, 0.25], ["H", "2c", "1/3", "2/3", 0.25], ["Cl", "4f", "1/3", "2/3", 0.6113]], "relaxed_in": "r²SCAN+rVV10", "starting_structure": "a calculated one from the Open Quantum Materials Database"}, "ground_state": {"method": "r²SCAN+rVV10", "program": "dft", "energy_above_hull_meV_per_atom": 19, "magnetic_order": "antiferromagnetic"}, "notes_on_the_results": {"notes": ["Every transition is moved up by 1.44 eV, which makes the least direct gap 2.70 eV, as in HSE06. The band gap in HSE06 is 2.56 eV, and without phonons nothing is absorbed between the two.", "The transition across r²SCAN+rVV10's least direct gap is weak: its Kane energy 2|p|²/m is 0.07 eV, as a mean over polarisations (0.11 across c and 0.00 along c). That is summed over the 2 transitions within about 0.03 eV of the lowest. No transition at that point up to 3.0 eV higher has a mean Kane energy of 1 eV.", "Some polarisation reaches 1 per μm at 2.70 eV, and at 2.91 eV all of them do, a spread of 0.21 eV. By axis, it is first reached at 2.71 eV across c and 2.91 eV along c.", "Up to 10 eV, the mean ε₂, smoothed by 0.1 eV, has 6 peaks, of which the lowest in energy and the most prominent are 1.8 at 3.3 eV, 2.2 at 3.9 eV, 4.2 at 7.5 eV and 4.3 at 8.3 eV.", "The mean index rises by 0.1407 from 656 to 486 nm, for an Abbe number of 8.2, which doesn't count, since the crystal absorbs at or near those wavelengths.", "Sunlight (AM1.5G) offers 5.5 mA/cm² above the band gap of 2.56 eV, of which a film 500 nm thick on a mirror, with no reflection at its front, absorbs 3.8 by direct transitions. With only the radiative loss of a perfect absorber with that gap, a film's efficiency would be 7.9%. That is as uncertain as the absorption near the edge.", "The shift exceeds the gap that it corrects, so the strength of the absorption near the edge is uncertain. Where that absorption is strong, the index is uncertain too, even at long wavelengths. In a magnet one shift for all transitions is crude, and those within an ion's own shell, which colour many such crystals, are missing. Its magnetic order, with its orbitals, has less symmetry than the given structure, and so adds to any difference between polarisations. Domains, or warmth, would average that part out. Local fields would lower the index and the absorption most for light polarised perpendicular to its layers. In our tests on four layered semiconductors, that index less the one within the layers was 0.2 to 0.6 too high, so a large birefringence may be half the real one, and a small one many times too small or of the wrong sign. With uranium, spin–orbit coupling could lower the edge by anything from almost nothing to about 1.2 eV, and no value from this spectrum is corrected for that. If p, d or f levels of uranium form a band edge, spin–orbit coupling mixes them, which can brighten a weak or forbidden transition, though not one that parity forbids, and can shrink the spread between polarisations. r²SCAN+rVV10 misplaces the f levels of uranium, so the transitions from or to them are unreliable.", "The order of its spins splits polarisations that the given structure makes alike, so the spread of the onsets is unsure, and the birefringence may owe something to that order.", "The remaining notes are on the crystal's structure and ground state.", "In its magnetic order, a distortion strains the crystal by up to 0.2% and shifts atoms by up to 0.02 Å, which is averaged out in the structure that is given."]}, "run_times": {"this_property": ["HSE06 single point with band energies, 2 runs (16 atoms, 30 k-points, bands at 6 k-points, spin-polarised): 5.7 to 8.0 min each on 16 vCPUs (Intel Xeon).", "PBEsol+U single point, 2 runs (16 atoms, 8 k-points, spin-polarised): 13 to 19 s each on 4 vCPUs.", "PBEsol+U search for the lowest filling of the orbitals (16 atoms, 8 k-points, spin-polarised, light settings): 16 s on 4 vCPUs (Intel Xeon Platinum 8488C).", "r²SCAN+rVV10 single point with independent-particle optics, 2 runs (16 atoms, 112 k-points, spin-polarised): 17 s (1 k-point for the optics, 72 empty bands) and 4.8 min (113 empty bands, k·p interpolation between the k-points) on 16 vCPUs (AMD EPYC).", "Together these used 5.1 vCPU-hours."]}}